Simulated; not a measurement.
{"formula": "ZnBeS2", "space_group": "Pmc2_1", "property": "large polarons", "method": {"name": "r²SCAN, by Fröhlich's model and Feynman's solution of it, from the band masses, the Born charges and the vibrations at Γ", "program": "dft", "known_error": "In our tests on six simple semiconductors and halides, the electrons' coupling lay within 20% of the value that follows from measurements in five (listed by Devreese, arXiv:cond-mat/0004497) and was half of it in CuCl (whose measured phonon we took from memory), and holes, edges of d or f bands and compounds of Pb, Bi or Po weren't tested."}, "notes": ["Masses are in electron masses, at the polar phonons' energy from each band edge, and α is the Fröhlich coupling. The model leaves out short-range forces, which can trap a carrier whatever its α.", "Here k is in the reciprocal vectors of the cell that is given.", "The remaining notes are on the crystal's structure and ground state.", "The gap in r²SCAN is typically 20 to 30% too narrow, by our tests."], "caution": "Some of these results are doubtful; see the notes after them.", "structure": {"cell": {"a": 3.6, "b": 6.298, "c": 5.957}, "sites": [["Zn", "2a", 0, 0.1714, 0], ["Be", "2b", 0.5, 0.34, 0.4966], ["S", "2a", 0, 0.1832, 0.3898], ["S", "2b", 0.5, 0.3544, 0.8529]], "relaxed_in": "r²SCAN", "starting_structure": "a calculated one from the Alexandria database"}, "values": {"electron_frohlich_coupling": null, "electron_polaron_binding_meV": null, "electron_polaron_mass_m_e": null, "hole_frohlich_coupling": 0.984, "hole_polaron_binding_meV": 54, "hole_polaron_mass_m_e": 0.87, "mean_longitudinal_polar_phonon_meV": 54}, "ground_state": {"method": "r²SCAN", "program": "dft", "energy_above_hull_meV_per_atom": 26, "magnetic_order": "none"}, "notes_on_the_results": {"notes": ["ε∞ is 5.20 and ε₀ is 7.93, and 1/ε∞ − 1/ε₀, as a mean over directions, is 0.0661. The longitudinal polar modes that screen most lie between 29 and 76 meV.", "Electrons, at the zone-boundary point k = (0.5, 0.5, 0): the conductivity mass is 0.40, and α uses ⟨√m⟩² = 0.45. Summed over the polar modes, α is 0.73, and with a mean phonon of 54 meV the length √(ħ/2mω) is 12.5 Å. The polaron is bound by 39.6 meV, and its mass is 0.46. With the band's anisotropy, the coupling is taken to add to the polaron's mass as α = 0.85 would in a round band. By direction and band, the masses run from about 0.20 to 1.1 or more, so one mass stands for them only roughly. None of these numbers for the electrons counts as a value, since in r²SCAN another valley at a point near k = (0.5, 0.5, 0.36), or a flat stretch of the band, lies within 0.05 eV of their edge, and the model leaves that out.", "Holes, at Γ: the conductivity mass is 0.68, and α uses ⟨√m⟩² = 0.85. Summed over the polar modes, α is 0.98, and with a mean phonon of 54 meV the length √(ħ/2mω) is 9.1 Å. The polaron is bound by 53.7 meV, and its mass is 0.87. With the band's anisotropy, the coupling is taken to add to the polaron's mass as α = 1.34 would in a round band. By direction and band, the masses run from about 0.27 to 1.7 or more, so one mass stands for them only roughly."]}, "run_times": {"this_property": ["r²SCAN DFPT Γ-point phonons, permittivity and Born charges with their ground state (8 atoms, 72 k-points, further k-points of its own for the field's response): 22 s on 16 vCPUs (Intel Xeon).", "r²SCAN single point with band energies, 4 runs (8 atoms, 72 k-points): from 6 s (bands at 7 k-points) to 14 s (bands at 56 k-points) on 4 vCPUs (Intel Xeon), summing to 41 s.", "Together these used 8.6 vCPU-minutes."]}}